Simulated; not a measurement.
{"formula": "Li2Mg2RhPdZn2", "space_group": "P-4m2", "property": "orbital make-up of the electronic states", "method": {"name": "r²SCAN, with Löwdin's projections of the states", "program": "our DFT code", "known_error": "In our tests on 61 crystals, our DFT code and VASP agreed within 0.05 eV on a centre and 1 point on a share nine times in ten, but another choice of orbitals often changes a share by 10 to 60% of itself, and typically moves a centre by 0.1 eV, or by 0.3 for an early metal's d and 0.7 for a metal's p."}, "notes": ["Our DFT code projects the states on free atoms' orbitals, made orthogonal by Löwdin's method, and our own script averages over energy, so counts and shares are approximate.", "A shell's centre is the mean energy of the middle 80% of its filled states, over all its element's atoms, and its marks are the means around their 10% and 90% points. Its count includes its share of the bonds, so a formally empty shell has one too.", "In our tests against measurement (in arXiv:1505.05245 and arXiv:2007.11150), r²SCAN put the d states of Zn and Cd 1.6 to 3.2 eV too high.", "Energies are from the Fermi level, and states are counted down to −12 eV, or −17 for Zn 3d. A shell may have gaps between its marks, so its centre is a mean and needn't be a level. Weight in a distant band can pull a mark far out, and the centre too.", "Densities of states are of both spins, and are converged to about 5%, except beside narrow peaks and in dips. Those at the Fermi level are averaged over about 0.1 eV, so beside a steep edge they take in its tail."], "caution": "Some of these results are doubtful; see the notes after them.", "values": {"filled_shells": {"Rh 4d": {"electrons_per_atom": 9.0, "centre_eV": -2.21, "lower_mark_eV": -3.6, "upper_mark_eV": -1.2}, "Pd 4d": {"electrons_per_atom": 9.7, "centre_eV": -3.34, "lower_mark_eV": -4.3, "upper_mark_eV": -2.3}, "Zn 3d": {"electrons_per_atom": 10.0, "centre_eV": -7.23, "lower_mark_eV": -7.3, "upper_mark_eV": -7.1}}, "states_at_the_fermi_level_per_eV_per_atom": 0.34, "mean_states_per_eV_per_atom_in_ranges_from_the_fermi_level": {"−1.5 to 0 eV": 0.32, "−0.3 to 0 eV": 0.3, "0 to 0.3 eV": 0.35, "0 to 1.5 eV": 0.32}, "shares_at_the_fermi_level_percent": {"Rh 4d": 17, "Pd 4d": 4, "Zn 3d": 1, "the rest": 78}, "states_at_the_fermi_level_per_eV_per_atom_of_its_element": {"Rh 4d": 0.46, "Pd 4d": 0.12, "Zn 3d": 0.008}}, "structure": {"cell": {"a": 4.343, "c": 6.232}, "sites": [["Li", "1a", 0, 0, 0], ["Li", "1c", 0.5, 0.5, 0.5], ["Mg", "2g", 0, 0.5, 0.2466], ["Rh", "1b", 0.5, 0.5, 0], ["Pd", "1d", 0, 0, 0.5], ["Zn", "2g", 0, 0.5, 0.7598]], "relaxed_in": "r²SCAN", "starting_structure": "a calculated one from the Open Quantum Materials Database"}, "ground_state": {"method": "r²SCAN", "program": "our DFT code", "energy_above_hull_meV_per_atom": 6, "magnetic_order": "none"}, "notes_on_the_results": {"notes": ["Within 1.5 eV of the Fermi level the density of states, per eV and atom and averaged over about 0.1 eV, is highest (0.60) at the lower end of that range. Within 1.5 eV of the Fermi level it is lowest (0.26) at the upper end of that range.", "The rest of the states lies in shells that aren't named, such as most elements' outer s, or in no orbital, as between the atoms. At the Fermi level it is so large that the named shells are a poor description. Most metals' empty p shells aren't projected on, so their neighbours' counts and shares take in part of that weight."]}, "run_times": {"this_property": ["Our DFT code, r²SCAN single point with density of states (8 atoms, 384 k-points, 2,475-point k-mesh for the density of states): 78 s on 4 vCPUs (Intel Xeon)."]}}